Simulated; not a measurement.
{"material": "amorphous SiO₂/largely crystalline HfO₂ with an oxide layer of 50% Li and 50% Mg", "family": "dipole layers between amorphous silica and largely crystalline hafnia", "design": {"dopant": "Li", "codopant": "Mg", "share": 50}, "added_cations_1e14_per_cm2": {"Li": 3.63, "Mg": 3.63}, "method": "Learned potentials made this structure. NEP89 quenched the two films, and PET-MAD relaxed them, and then, with every mass set to 25 u, melted the middle of the stack at 5000 K, held it at 3200 K for 4.5 ps, cooled it to 1400 K in 9 ps and then to 100 K, and relaxed it. r²SCAN at 500 eV (PAW, Γ point, dipole correction) then relaxed it for up to 12 steps, towards 0.12 eV/Å. Atoms tagged 0 stayed where the potentials put them, and those tagged 2 moved as one body. The undoped stacks' and crystalline oxides' values were calculated beforehand in the DFT code, with the same PAW files. A threshold shift is the vacuum step of a blank, which is the same stack with a layer of HfO₂, less this stack's.", "check_against_measurements": "This method missed its check: for six elements, differences between mean shifts were 0.32 V off, where 0.25 was allowed and predicting no change gives 0.44. That supports a large change's direction, and not its size. The other quantities are unchecked. No measured shift was compared for Li.", "limits": "There is no silicon channel, gate metal or fixed charge, and the layer was put at the interface by hand. The potentials have no explicit long-range electrostatics. PET-MAD's energies favour large dipoles more than r²SCAN's do, so it probably exaggerates differences between layers. The slab's free faces can set its gap. The melt's height is fixed by an assumed volume for each oxide, which the added thickness mostly repeats.", "note": "This is one small glass. Its step scatters from glass to glass by 0.6 to 1.2 V, depending on the layer, so only the mean of many is a prediction. A state's shares are as the DFT code divides it among the atoms, and another division would give other shares.", "zero_of_the_shifts": "The blank only adds HfO₂ to HfO₂, which should shift nothing, yet its vacuum step lies 0.26 ± 0.05 V from that of the stack with no layer, for an unknown cause. So the zero of these shifts is unsure by about that much, and those from the blank were mostly more negative than the measured ones.", "threshold_shift_of_all_cells_V": {"mean": -0.678, "standard_error": 0.085, "cells": 128, "mean_from_the_stack_with_no_layer": -0.414}, "r2SCAN": {"vacuum_step_hafnia_less_silica_eV": -0.682, "slab_gap_eV": 4.529, "highest_filled_state_shares": {"O": 0.95, "Si": 0.0, "Hf": 0.04, "Li": 0.0, "Mg": 0.0}, "lowest_empty_state_shares": {"O": 0.4, "Si": 0.0, "Hf": 0.59, "Li": 0.0, "Mg": 0.0}, "threshold_shift_V": -1.013, "largest_force_left_eV_per_angstrom": 0.063, "dopants": {"Li": {"effective_coordination_number": 2.44, "oxygen_bond_angstrom": 1.922, "share_of_its_oxygens_on_Si": 0.43, "share_of_its_oxygens_on_Hf": 0.71}, "Mg": {"effective_coordination_number": 4.46, "oxygen_bond_angstrom": 2.028, "share_of_its_oxygens_on_Si": 0.43, "share_of_its_oxygens_on_Hf": 0.71}}, "Si_O_Si_bridges": 44, "oxygens_on_one_Si": 8, "O_O_bonds": 0}, "structure_from_the_learned_potentials": {"cell_angstrom": [10.5, 10.5, 28.0], "elements": "O O O O O Si Si O O O O O O O Si O O Si O O O Si Si Si Si O O Si O O O Si O Si O O O O O O O Si O O O Si O Si O O Si Si O O Si O Si O O Si Si O O O Si O Si O O Si O Si O O O O Hf Hf O Hf Hf O O O O O O O O Hf O O Hf Hf O Hf O Hf Hf O O O Hf O Hf Hf O Hf O Hf O O O O Hf O Hf Hf O Hf O Hf O Hf O O O O O O O O O O O O O O O Hf Hf Hf O O O Li Mg Mg Mg O Mg O Li O O Li Li O", "tags": "00010000110000011110000101110100111110010010011010111110110100111001111021121221221111122221212221111121122211212212122211121112221211222121211211111111111111", "positions_angstrom": [[8.595, 2.858, 5.334], [7.49, 2.323, 7.644], [4.572, 2.184, 7.928], [4.601, 6.378, 12.146], [8.938, 7.068, 8.585], [7.246, 3.088, 6.235], [4.482, 1.883, 6.339], [7.182, 4.684, 6.517], [7.162, 2.92, 11.494], [3.262, 0.334, 9.869], [0.291, 10.341, 7.998], [3.583, 8.041, 5.882], [9.866, 8.601, 6.292], [5.073, 6.066, 6.446], [10.054, 2.414, 5.936], [9.089, 4.223, 12.662], [2.043, 6.223, 11.929], [4.261, 1.571, 9.426], [3.594, 2.652, 10.424], [5.875, 2.416, 5.655], [7.478, 7.368, 6.484], [3.532, 6.531, 6.486], [8.811, 2.454, 8.566], [4.436, 8.015, 12.224], [6.568, 6.095, 7.02], [8.93, 3.595, 9.751], [1.81, 8.338, 10.163], [3.546, 2.42, 12.047], [2.935, 6.519, 8.007], [3.444, 5.122, 10.079], [10.207, 0.818, 5.598], [3.209, 9.513, 6.469], [3.446, 4.006, 12.551], [9.963, 8.766, 11.779], [0.462, 9.334, 12.88], [2.333, 1.59, 12.677], [8.932, 1.119, 9.44], [2.65, 5.409, 5.672], [6.499, 6.269, 8.641], [5.764, 1.227, 9.932], [4.184, 0.282, 6.094], [2.167, 3.931, 6.213], [0.974, 5.829, 9.588], [8.343, 9.506, 8.111], [10.048, 2.59, 7.546], [7.683, 6.752, 9.667], [5.012, 1.756, 12.4], [9.527, 10.202, 9.008], [7.825, 5.602, 10.798], [0.786, 3.398, 5.51], [3.418, 5.382, 11.682], [4.45, 1.313, 15.503], [9.878, 9.584, 10.423], [4.24, 8.587, 10.684], [1.178, 6.933, 10.753], [2.064, 4.099, 7.848], [3.114, 9.221, 9.682], [3.347, 8.457, 13.313], [1.741, 9.798, 5.874], [8.319, 4.081, 11.225], [8.673, 8.107, 7.316], [3.147, 9.31, 8.072], [10.238, 7.238, 11.361], [5.903, 8.55, 12.702], [7.156, 9.031, 11.826], [3.262, 2.797, 5.808], [2.335, 5.307, 8.918], [7.275, 8.162, 10.443], [7.12, 0.179, 11.836], [6.314, 1.547, 11.417], [8.553, 8.696, 12.614], [0.245, 10.005, 6.408], [3.93, 2.764, 22.6], [10.33, 2.884, 19.062], [2.282, 4.698, 16.77], [1.488, 2.764, 22.66], [9.012, 7.892, 18.488], [2.637, 4.513, 22.234], [9.137, 8.013, 20.646], [1.205, 6.323, 17.288], [0.049, 6.262, 21.136], [9.178, 9.768, 22.596], [5.052, 2.71, 18.97], [5.135, 6.361, 18.938], [0.214, 3.13, 14.977], [5.01, 9.668, 19.039], [3.961, 10.498, 14.731], [9.177, 2.767, 22.598], [6.736, 2.765, 22.653], [2.636, 1.013, 22.233], [6.417, 1.015, 20.835], [7.574, 5.439, 15.629], [7.883, 4.514, 22.227], [3.795, 4.49, 18.425], [1.488, 9.761, 22.659], [0.051, 2.765, 21.13], [9.14, 1.021, 20.642], [9.101, 1.244, 18.494], [1.076, 9.824, 17.293], [10.059, 9.757, 18.886], [7.446, 0.54, 17.824], [1.123, 9.725, 15.22], [2.636, 8.012, 22.236], [10.42, 6.348, 18.951], [9.3, 4.935, 14.761], [5.299, 6.265, 21.126], [6.413, 4.515, 20.836], [7.884, 8.014, 22.228], [4.984, 7.968, 16.748], [1.608, 2.727, 16.513], [3.889, 1.015, 20.648], [2.454, 9.678, 18.805], [6.737, 6.266, 22.651], [3.93, 9.767, 22.605], [9.943, 8.771, 14.711], [3.888, 8.019, 20.649], [3.759, 7.996, 18.514], [7.886, 1.015, 22.225], [1.165, 1.014, 20.844], [0.052, 9.762, 21.129], [7.861, 6.045, 18.531], [9.168, 4.486, 18.488], [2.597, 6.254, 18.745], [5.299, 2.765, 21.127], [2.575, 2.811, 18.425], [3.375, 2.568, 15.438], [10.437, 1.142, 17.005], [1.163, 4.516, 20.848], [1.49, 6.262, 22.666], [3.932, 6.265, 22.602], [10.269, 8.075, 16.858], [6.738, 9.766, 22.654], [7.473, 8.19, 17.337], [5.914, 2.016, 15.244], [9.134, 4.521, 20.643], [3.886, 4.519, 20.646], [9.178, 6.264, 22.607], [8.036, 3.026, 17.88], [1.165, 8.009, 20.847], [3.599, 0.989, 18.593], [5.298, 9.766, 21.13], [6.41, 6.327, 17.127], [4.877, 0.763, 17.031], [6.415, 8.016, 20.837], [10.119, 4.993, 16.759], [9.751, 1.28, 15.291], [2.257, 10.239, 13.538], [6.335, 2.218, 17.42], [3.68, 8.614, 15.324], [5.16, 4.679, 16.944], [6.183, 9.649, 17.46], [2.358, 0.838, 16.938], [4.959, 3.821, 15.258], [9.995, 6.697, 14.469], [2.376, 7.996, 16.819], [1.029, 2.871, 13.309], [7.15, 0.672, 14.569], [8.714, 10.231, 14.94]]}, "structure_after_r2SCAN": {"cell_angstrom": [10.5, 10.5, 28.0], "elements": "O O O O O Si Si O O O O O O O Si O O Si O O O Si Si Si Si O O Si O O O Si O Si O O O O O O O Si O O O Si O Si O O Si Si O O Si O Si O O Si Si O O O Si O Si O O Si O Si O O O O Hf Hf O Hf Hf O O O O O O O O Hf O O Hf Hf O Hf O Hf Hf O O O Hf O Hf Hf O Hf O Hf O O O O Hf O Hf Hf O Hf O Hf O Hf O O O O O O O O O O O O O O O Hf Hf Hf O O O Li Mg Mg Mg O Mg O Li O O Li Li O", "tags": "00010000110000011110000101110100111110010010011010111110110100111001111021121221221111122221212221111121122211212212122211121112221211222121211211111111111111", "positions_angstrom": [[8.595, 2.858, 5.334], [7.49, 2.323, 7.644], [4.572, 2.184, 7.928], [4.665, 6.406, 12.118], [8.938, 7.068, 8.585], [7.246, 3.088, 6.235], [4.482, 1.883, 6.339], [7.182, 4.684, 6.517], [7.318, 2.937, 11.568], [3.407, 0.311, 9.896], [0.291, 10.341, 7.998], [3.583, 8.041, 5.882], [9.866, 8.601, 6.292], [5.073, 6.066, 6.446], [10.054, 2.414, 5.936], [9.395, 4.265, 12.491], [2.088, 6.268, 11.926], [4.323, 1.6, 9.434], [3.588, 2.687, 10.364], [5.875, 2.416, 5.655], [7.478, 7.368, 6.484], [3.532, 6.531, 6.486], [8.811, 2.454, 8.566], [4.54, 8.04, 12.141], [6.568, 6.095, 7.02], [8.945, 3.628, 9.691], [1.883, 8.352, 10.172], [3.57, 2.511, 11.993], [2.935, 6.519, 8.007], [3.468, 5.157, 10.059], [10.207, 0.818, 5.598], [3.209, 9.513, 6.469], [3.49, 4.075, 12.502], [10.032, 8.782, 11.756], [0.61, 9.4, 12.737], [2.331, 1.7, 12.576], [8.938, 1.124, 9.445], [2.65, 5.409, 5.672], [6.499, 6.269, 8.641], [5.855, 1.363, 9.917], [4.184, 0.282, 6.094], [2.167, 3.931, 6.213], [0.988, 5.837, 9.599], [8.343, 9.506, 8.111], [10.048, 2.59, 7.546], [7.69, 6.762, 9.668], [5.048, 1.879, 12.329], [9.527, 10.202, 9.008], [7.853, 5.612, 10.794], [0.786, 3.398, 5.51], [3.461, 5.441, 11.654], [4.842, 1.563, 15.164], [9.901, 9.575, 10.394], [4.367, 8.538, 10.581], [1.215, 6.958, 10.749], [2.064, 4.099, 7.848], [3.191, 9.212, 9.672], [3.459, 8.584, 13.182], [1.741, 9.798, 5.874], [8.435, 4.115, 11.187], [8.673, 8.107, 7.316], [3.147, 9.31, 8.072], [10.264, 7.254, 11.324], [5.998, 8.532, 12.686], [7.235, 9.07, 11.82], [3.262, 2.797, 5.808], [2.335, 5.307, 8.918], [7.323, 8.181, 10.442], [7.131, 0.218, 11.836], [6.382, 1.624, 11.418], [8.634, 8.77, 12.606], [0.245, 10.005, 6.408], [4.349, 3.104, 22.291], [10.738, 3.226, 18.76], [2.688, 5.006, 16.457], [1.907, 3.103, 22.351], [9.401, 8.194, 18.215], [3.057, 4.852, 21.926], [9.557, 8.352, 20.337], [1.628, 6.638, 16.997], [0.468, 6.602, 20.827], [9.598, 10.107, 22.287], [5.471, 3.035, 18.645], [5.555, 6.687, 18.634], [0.554, 3.396, 14.733], [5.45, 9.99, 18.719], [4.29, 10.73, 14.451], [9.597, 3.107, 22.289], [7.156, 3.104, 22.344], [3.056, 1.352, 21.924], [6.836, 1.355, 20.526], [7.948, 5.717, 15.377], [8.303, 4.854, 21.918], [4.2, 4.803, 18.108], [1.907, 10.101, 22.35], [0.47, 3.104, 20.821], [9.559, 1.361, 20.333], [9.51, 1.581, 18.199], [1.481, 10.157, 17.05], [10.466, 10.085, 18.593], [7.853, 0.864, 17.558], [1.324, 10.087, 14.998], [3.056, 8.351, 21.927], [10.832, 6.667, 18.656], [9.672, 5.184, 14.564], [5.718, 6.605, 20.817], [6.832, 4.855, 20.527], [8.303, 8.353, 21.919], [5.404, 8.265, 16.457], [2.025, 3.023, 16.189], [4.309, 1.355, 20.339], [2.884, 10.005, 18.536], [7.156, 6.605, 22.342], [4.349, 10.107, 22.296], [10.182, 9.011, 14.622], [4.308, 8.358, 20.34], [4.176, 8.334, 18.223], [8.306, 1.355, 21.916], [1.585, 1.353, 20.535], [0.472, 10.102, 20.82], [8.267, 6.374, 18.237], [9.571, 4.806, 18.196], [3.016, 6.577, 18.434], [5.719, 3.104, 20.818], [2.994, 3.124, 18.101], [3.788, 2.834, 15.125], [10.871, 1.48, 16.751], [1.583, 4.855, 20.54], [1.909, 6.602, 22.357], [4.352, 6.605, 22.293], [10.678, 8.355, 16.622], [7.157, 10.105, 22.345], [7.916, 8.504, 16.988], [6.3, 2.277, 14.874], [9.554, 4.86, 20.334], [4.305, 4.858, 20.337], [9.598, 6.604, 22.298], [8.443, 3.358, 17.558], [1.584, 8.349, 20.538], [4.033, 1.314, 18.278], [5.718, 10.105, 20.821], [6.8, 6.645, 16.85], [5.296, 1.064, 16.702], [6.834, 8.355, 20.528], [10.537, 5.307, 16.484], [10.234, 1.454, 15.022], [2.428, 10.376, 13.371], [6.75, 2.519, 17.098], [4.103, 8.875, 15.075], [5.547, 4.998, 16.624], [6.621, 9.968, 17.127], [2.776, 1.135, 16.649], [5.344, 4.084, 14.947], [10.335, 6.945, 14.235], [2.772, 8.346, 16.536], [0.893, 3.032, 12.933], [7.586, 1.037, 14.234], [9.014, 10.528, 14.744]]}, "run_times": ["melt and quench of 2 cells with the learned potential PET-MAD, 64 runs (158 atoms): 2,810 to 4,881 s each on 4 vCPUs (AMD EPYC, Intel Xeon).", "r²SCAN relaxation, 128 runs (158 atoms): 86 to 916 s each on 16 vCPUs (AMD EPYC, Intel Xeon).", "HSE06 single point, 4 runs (158 atoms): 367 to 1,049 s each on 16 vCPUs (AMD EPYC, Intel Xeon)."]}